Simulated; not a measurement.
{"formula": "LiSr2CoN2", "space_group": "P4_2/mnm", "property": "relaxed structure and formation energy", "method": {"name": "r²SCAN", "program": "dft", "known_error": "On compounds other than oxides and halides in our tests, it missed measured formation enthalpies by 0.06 eV per atom and volumes by 1.6% on average. Its competing phases and elements may have used any of our builds. Put on one zero, their energies agreed within 0.13 meV per atom in nine of ten, but about one magnetic run in fifty ended in another state."}, "notes": ["A learned potential took the relaxation's first steps, and DFT finished it. No distortion of lower symmetry was looked for, except any that an order of spins or orbitals brings, so the crystal may be unstable against one.", "The hull is built from a list of measured and predicted phases of these elements, in the same method. Most of those were relaxed by a learned potential and then loosely by DFT, which in a few left the potential's cell as it was.", "In our tests the cohesive energies of 22 transition metals missed by 0.4 eV per atom on average, and a compound carries its elements' errors in proportion.", "Our list of phases has no other structure of this formula, so none was compared.", "r²SCAN can choose the wrong magnetic order, or give one to a crystal that really has none."], "caution": "Some of these results are doubtful; see the notes after them.", "values": {"formation_energy_eV_per_atom": -0.656, "energy_above_hull_meV_per_atom": 0, "cohesive_energy_eV_per_atom": 3.9, "band_gap_eV": 0.48, "gap_is_direct": false, "least_direct_gap_eV": 0.63, "density_g_per_cm3": 4.21, "volume_Å3_per_atom": 17.68, "magnetic_order": "ferromagnetic", "kind_of_order_is_decided_in_this_method": true, "net_moment_μB_per_formula_unit": 2.0, "dimensions_of_bonding": 3, "is_polar": false, "nearest_neighbours_Å": {"Co–N": 1.79, "Li–N": 2.01, "Sr–N": 2.64}, "neighbours": {"Li": "2 N at 2.01 Å (180° apart)", "Sr": "4 N at 2.64 Å [SrN₄ tetrahedron, angles 92 to 119°]", "Co": "2 N at 1.79 Å (180° apart)", "N": "1 Co at 1.79 Å, 1 Li at 2.01 Å and 4 Sr at 2.64 Å [NCoLiSr₄ octahedron]"}, "shortest_distances_of_other_pairs_Å": {"Li–Sr": 3.25, "Sr–Co": 3.25, "Li–Co": 3.66, "Sr–Sr": 3.66}, "lowest_mixture_of_other_formulas": [{"formula": "Sr5Co2N4", "space_group": "P4/ncc", "share_of_atoms": 0.458, "formation_energy_eV_per_atom": -0.678, "structure_is_from": "the Materials Project"}, {"formula": "Li4SrN2", "space_group": "I4_1/amd", "share_of_atoms": 0.292, "formation_energy_eV_per_atom": -0.531, "structure_is_from": "the Materials Project"}, {"formula": "SrCoN", "space_group": "P4/mmm", "share_of_atoms": 0.25, "formation_energy_eV_per_atom": -0.595, "structure_is_from": "our own calculations"}], "energy_above_that_mixture_meV_per_atom": -41}, "structure": {"cell": {"a": 5.381, "c": 7.329}, "sites": [["Li", "2a", 0, 0, 0], ["Sr", "4d", 0, 0.5, 0.25], ["Co", "2b", 0, 0, 0.5], ["N", "4f", 0.2644, 0.2644, 0]], "relaxed_in": "r²SCAN", "before_relaxation": {"source": "a calculated one from the Materials Project", "space_group": "P4_2/mnm", "cell": {"a": 5.43, "c": 7.382}, "sites": [["Li", "2a", 0, 0, 0], ["Sr", "4d", 0, 0.5, 0.25], ["Co", "2b", 0, 0, 0.5], ["N", "4f", 0.2647, 0.2647, 0]]}}, "measured": ["The measured magnetic order is ferromagnetic (quoted by Hirschberger et al., arXiv:2103.00952, 2021).", "A real order can be non-collinear, or repeat over a longer distance than any of the few arrangements that are calculated."], "notes_on_the_results": {"notes": ["Through its 4 N, Sr shares edges with 2 Sr, and corners with 8 Sr (Sr–N–Sr 92 to 175°). That count leaves out Li and Co.", "The formation energy is relative to bcc Li, fcc Sr (ferromagnetic in r²SCAN, unlike the real metal; the moments lower that metal by about 8 meV per Sr atom), ferromagnetic fcc Co (lower in r²SCAN than its usual form) and N₂ molecules.", "The relaxed crystal is itself among the listed phases, one from the Materials Project, and the Materials Project or the COD lists a sample in its space group.", "The band gap is indirect, from M to Γ. Both edges of the gap belong to the minority spin. The least direct gap within one spin lies at Γ.", "Without a U, the gap in r²SCAN of a compound with moments on an open d shell can be several times too narrow."]}, "run_times": {"relaxation_and_ground_state": ["r²SCAN single point, 13 runs: from 8 s (12 atoms, 96 k-points, light settings) to 22 s (24 atoms, 50 k-points, spin-polarised, light settings) on 4 vCPUs (AMD EPYC), summing to 3.2 min.", "r²SCAN single point, 10 runs (spin-polarised): from 8 s (24 atoms, 48 k-points, light settings) to 53 s (48 atoms, 64 k-points) on 16 vCPUs (AMD EPYC), summing to 3.1 min.", "r²SCAN relaxation (12 atoms, 96 k-points, spin-polarised, 6 steps): 10 s on 16 vCPUs (AMD EPYC).", "r²SCAN single point with band energies, 2 runs (12 atoms, 256 k-points, spin-polarised): 9 s (bands at 12 k-points) and 24 s (bands at 78 k-points) on 16 vCPUs (AMD EPYC).", "Together these used 74 vCPU-minutes."]}}